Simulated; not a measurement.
{"formula": "C15H11ClO4", "space_group": "P2_1", "property": "orbital make-up of the electronic states", "method": {"name": "r²SCAN+rVV10, with Löwdin's projections of the states", "program": "our DFT code", "known_error": "In our tests on 61 crystals, our DFT code and VASP agreed within 0.05 eV on a centre and 1 point on a share nine times in ten, but another choice of orbitals often changes a share by 10 to 60% of itself, and typically moves a centre by 0.1 eV, or by 0.3 for an early metal's d and 0.7 for a metal's p."}, "notes": ["Our DFT code projects the states on free atoms' orbitals, made orthogonal by Löwdin's method, and our own script averages over energy, so counts and shares are approximate.", "A shell's centre is the mean energy of the middle 80% of its filled states, over all its element's atoms, and its marks are the means around their 10% and 90% points. Its count includes its share of the bonds, so a formally empty shell has one too.", "What a shell has below the lowest energy that is counted, as in the 2s bands of N, O and F, is left out, so its count can be short.", "Energies are from the valence-band top, and states are counted down to −12 eV. A shell may have gaps between its marks, so its centre is a mean and needn't be a level. Weight in a distant band can pull a mark far out, and the centre too.", "The shares of the highest filled and the lowest empty state are means over any states that are degenerate with them. Those within 0.3 eV can differ, since a flatter band nearby can outweigh that state.", "The rest of the states lies in shells that aren't named, such as most elements' outer s, or in no orbital, as between the atoms.", "The remaining notes are on the crystal's structure and ground state.", "In a crystal of molecules, the gap in r²SCAN+rVV10 was typically 35 to 45% narrower than by G₀W₀ in our tests."], "structure": {"cell": {"a": 5.386, "b": 8.043, "c": 14.324, "beta": 95.93}, "sites": [["C", "2a", -0.0033, 0, 0.1333], ["C", "2a", 0.0476, 0.9633, 0.8395], ["C", "2a", 0.0419, 0.2986, 0.1369], ["C", "2a", 0.083, 0.6543, 0.8397], ["C", "2a", 0.0919, 0.4621, 0.6003], ["C", "2a", 0.1567, 0.6195, 0.5724], ["C", "2a", 0.1728, 0.2021, 0.6906], ["C", "2a", 0.2072, 0.9875, 0.0842], ["C", "2a", 0.2494, 0.285, 0.0861], ["C", "2a", 0.256, 0.3674, 0.6608], ["C", "2a", 0.3323, 0.1311, 0.0602], ["C", "2a", 0.3455, 0.1117, 0.7648], ["C", "2a", 0.3898, 0.6824, 0.6058], ["C", "2a", 0.4441, 0.0917, 0.3332], ["C", "2a", 0.4891, 0.4336, 0.6935], ["H", "2a", 0.0891, 0.9109, 0.424], ["H", "2a", 0.03, 0.692, 0.525], ["H", "2a", 0.1009, 0.3878, 0.8502], ["H", "2a", 0.2448, 0.6638, 0.8012], ["H", "2a", 0.1942, 0.7492, 0.0799], ["H", "2a", 0.265, 0.1442, 0.3076], ["H", "2a", 0.3455, 0.3961, 0.0668], ["H", "2a", 0.3834, 0.1899, 0.8272], ["H", "2a", 0.3779, 0.8626, 0.2606], ["H", "2a", 0.4942, 0.1203, 0.0218], ["H", "2a", 0.5229, 0.0831, 0.7377], ["O", "2a", 0.0254, 0.6411, 0.3405], ["O", "2a", 0.0374, 0.5955, 0.1359], ["O", "2a", 0.2444, 0.9566, 0.7891], ["O", "2a", 0.2976, 0.8398, 0.0594], ["Cl", "2a", 0.4811, 0.8767, 0.57]], "relaxed_in": "r²SCAN+rVV10", "starting_structure": "a measured one from the Crystallography Open Database"}, "values": {"filled_shells": {"C 2p": {"electrons_per_atom": 2.7, "centre_eV": -4.97, "lower_mark_eV": -9.5, "upper_mark_eV": -0.9}, "H 1s": {"electrons_per_atom": 0.7, "centre_eV": -5.89, "lower_mark_eV": -9.8, "upper_mark_eV": -3.0}, "O 2p": {"electrons_per_atom": 4.5, "centre_eV": -4.15, "lower_mark_eV": -8.4, "upper_mark_eV": -0.9}, "Cl 3p": {"electrons_per_atom": 5.1, "centre_eV": -3.12, "lower_mark_eV": -6.5, "upper_mark_eV": -1.3}}, "shares_within_0.3_eV_of_the_valence_band_top_percent": {"C 2p": 67, "O 2p": 31, "the rest": 1}, "shares_within_0.3_eV_of_the_conduction_band_bottom_percent": {"C 2p": 72, "O 2p": 18, "H 1s": 3, "Cl 3p": 3, "the rest": 4}, "shares_of_the_highest_filled_state_percent": {"C 2p": 67, "O 2p": 31, "the rest": 1}, "shares_of_the_lowest_empty_state_percent": {"C 2p": 72, "O 2p": 19, "H 1s": 3, "Cl 3p": 2, "the rest": 4}}, "ground_state": {"method": "r²SCAN+rVV10", "program": "our DFT code", "energy_above_hull_meV_per_atom": 235, "magnetic_order": "none"}, "notes_on_the_results": {"notes": ["The remaining notes are on the crystal's structure and ground state.", "Its volume ends 7% smaller than in the measured structure from which it began. The calculation leaves out thermal and zero-point expansion."]}, "run_times": {"this_property": ["Our DFT code, r²SCAN+rVV10 single point with density of states (62 atoms, 45 k-points, 308-point k-mesh for the density of states): 3.0 min on 16 vCPUs (AMD EPYC)."]}}